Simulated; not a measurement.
{"formula": "MnAu3", "space_group": "I4/mmm", "property": "electric field gradients and quadrupole couplings", "method": {"name": "r²SCAN", "program": "dft", "known_error": "These runs use the DFT code's usual PAW data, as the ground state did."}, "notes": ["The gradients are for atoms at rest. Vzz is the tensor's principal value of largest size. A coupling is the size of eQVzz/h, for the isotope's tabulated quadrupole moment Q (Stone, IAEA, INDC(NDS)-0833, 2021). A site's number counts its element's sites in the structure's order.", "Spin–orbit coupling is left out, which can move the gradients at and beside Au. In our tests it moved some heavy elements' by next to nothing, and Bi's in Bi₂Se₃ by over half.", "The gradients are those of the magnetic state, whose order, uneven filling of the orbitals or slight distortion can give a site a gradient or an asymmetry that the structure's symmetry forbids. Where it makes a site's atoms differ, the largest is given. An NQR line leaves out the hyperfine field of that order, which would split it.", "The remaining notes are on the crystal's structure and ground state.", "r²SCAN can give a metal moments that are too large, or that the real one lacks, and can choose the wrong order."], "caution": "Some of these results are doubtful; see the notes after them.", "values": {"sites": {"Mn": {"Vzz_1e21_V_per_m2": 0.33, "asymmetry": 0.22, "isotope": "55Mn", "quadrupole_coupling_size_MHz": 2.63, "highest_NQR_line_MHz": 0.781}, "Au1": {"Vzz_1e21_V_per_m2": -7.89, "asymmetry": 0.2, "Vzz_axis": "along c", "isotope": "197Au", "quadrupole_coupling_size_MHz": 104, "highest_NQR_line_MHz": 52.5}, "Au2": {"Vzz_1e21_V_per_m2": 2.05, "asymmetry": 0.28, "Vzz_axis": "at 45° to its shortest bond (to Mn)", "isotope": "197Au", "quadrupole_coupling_size_MHz": 27.2, "highest_NQR_line_MHz": 13.8}}}, "structure": {"cell": {"a": 4.091, "c": 8.123}, "sites": [["Mn", "2a", 0, 0, 0], ["Au", "2b", 0, 0, 0.5], ["Au", "4d", 0, 0.5, 0.25]], "relaxed_in": "r²SCAN", "starting_structure": "a calculated one from the Alexandria database"}, "ground_state": {"method": "r²SCAN", "program": "dft", "energy_above_hull_meV_per_atom": 16, "magnetic_order": "antiferromagnetic"}, "notes_on_the_results": {"notes": ["At Au2, a coarser mesh of k-points changes the gradient by 5%.", "By Löwdin's projections in the DFT code, Au1's d orbitals hold 9.75 electrons, and dxy + dx²−y² − (dxz + dyz)/2 − dz² is −0.01, with z along the axis of Vzz; Au2's d orbitals hold 9.74 electrons, and dxy + dx²−y² − (dxz + dyz)/2 − dz² is 0.00, with z along the axis of Vzz. These counts move charge from anions to cations, so they compare only between sites with like neighbours, and to about 0.03 electron. A positive imbalance makes Vzz more positive, but uneven p orbitals, which aren't counted, often outweigh it.", "The gradient at Au1 and Au2 is less sure than the known error says. Those of linear gold(I) were 11 to 38% too small, and those of square-planar gold(III) up to 1.9 mm/s off, most of all where the measured one is near zero.", "At Mn, a coarser mesh of k-points may change the gradient by up to a quarter, or by 0.04 × 10²¹ V/m² where it is small.", "The remaining notes are on the crystal's structure and ground state.", "Another structure of this formula, one from OQMD in space group Pmmn, lies 6 meV per atom below the crystal.", "In its magnetic order, a distortion strains the crystal by up to 0.5%, which is averaged out in the structure that is given."]}, "run_times": {"this_property": ["r²SCAN single point with electric field gradients (8 atoms, 2,880 k-points, spin-polarised): 6.1 min on 16 vCPUs (Intel Xeon).", "r²SCAN single point with electric field gradients on a coarser k-mesh as a check (8 atoms, 1,512 k-points, spin-polarised): 45 s on 16 vCPUs (Intel Xeon).", "r²SCAN single point (8 atoms, 1,600 k-points, spin-polarised): 66 s on 16 vCPUs (AMD EPYC).", "Together these used 2.1 vCPU-hours."]}}